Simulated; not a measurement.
{"material": "amorphous Ti₀.₉Dy₀.₁O₁.₉₅ on GaN", "family": "amorphous insulators on GaN and silicon carbide", "design": {"channel": "GaN", "host": "Ti", "guest": "Dy", "share": 0.1, "nitrogen": 0}, "what": "one periodic stack of amorphous Ti₀.₉Dy₀.₁O₁.₉₅ and GaN(0001), with two interfaces", "formula": "Dy4Ga120Ti33H18N120O81", "method": "Quenched from the melt with the learned potential PET-MAD, and partly relaxed in r²SCAN (our DFT code) with the channel's inner planes held. The barriers use this stack's line-up, HSE06 edges for the channel, and dielectric-dependent PBE0 edges for the vibrating glass. The channel is two mirrored halves, whose backs are capped with hydrogen and face each other across a gap.", "check_against_measurements": {"summary": "Barriers for holes were compared with 18 photoemission values from three groups, mostly of simple oxides on GaN. A change of insulator within one group's values was 0.63 eV off, against 1.03 eV for predicting no change, but among the metal oxides alone it was hardly better than predicting no change. Barriers for electrons failed the same check (1.6 eV off, no better than no change), and oxynitrides, the interface's own dipole and the other properties are unchecked.", "properties": {"barrier for holes": {"bar": "missed, with an error in a change of 0.63 eV, where 0.5 was allowed and predicting no change gives 1.03", "least_change_taken_as_resolved": "0.65 eV"}}, "failed": {"barrier for electrons": "an error in a change of 1.63 eV, against a bar of 0.50 and 1.60 for predicting no change"}}, "known_limit": "Against 12 measured cases on GaN and SiC, ten of this method's conduction edges were within about 0.8 eV, as often high as low. MgO's was about 3 eV too low, and that of an oxide of Al and Ti 1.5 eV too high. So a change in the barrier for electrons between insulators was no better than predicting none. Where our DFT code holds a lanthanide's 4f shell in the core, it uses pslibrary's PAW files with an added f projector. That projector was set by agreement with VASP, so a repeat in VASP isn't wholly independent.", "caveats": ["The learned potential treated Dy as Y. DFT has Dy with its 4f shell in the core, so the edges leave out any 4f levels.", "By our own rule, a cell is partly crystallised if its cations' strongest Bragg peak is over half a perfect crystal's. Glassy ones have 0.15 to 0.4 of it, and some lie between.", "The hybrid's gaps of these glasses can miss those of real films by about 2 eV either way. Silica's is 9.9 eV against a measured 8.9 (Afanas'ev and Stesmans, 2000), and MgO's barriers on GaN are 2.3 eV for holes and 0.1 for electrons, against a measured 1.2 and 2.8 (Supardan and colleagues, 2019)."], "against_photoemission": "This very pair wasn't compared. In the check's TiO₂ on GaN, the insulator's conduction edge over the channel's valence edge is 0.53 eV above one group's measured value, and the barrier for holes is 0.34 eV above one group's measured value. This design may miss by another amount.", "quench_ps": 13.8, "partly_crystallised": false, "strongest_bragg_peak_of_the_cations": 0.398, "barriers_ev": {"electrons": 0.753, "holes": 0.649}, "r2scan_gap_at_one_k_point_ev": 2.18, "largest_force_left_ev_angstrom": 0.083, "structure_from_learned_potential": {"lattice_angstrom": [[9.567, 5.524, 0.0], [-9.567, 5.524, 0.0], [0.0, 0.0, 46.445]], "sites_fractional": [["Ga", 0.9951, 0.4976, 0.603], ["Ga", 0.1599, 0.832, 0.6046], ["Ga", 0.9939, 0.9978, 0.6051], ["Ga", 0.1639, 0.3317, 0.6039], ["Ga", 0.3331, 0.6691, 0.6056], ["Ga", 0.3332, 0.1665, 0.6035], ["Ga", 0.496, 0.4992, 0.6047], ["Ga", 0.6634, 0.8373, 0.6043], ["Ga", 0.4958, 0.0018, 0.6022], ["Ga", 0.6649, 0.3346, 0.6048], ["Ga", 0.8276, 0.6648, 0.6048], ["Ga", 0.8321, 0.1669, 0.6015], ["N", 0.165, 0.6672, 0.5916], ["N", 0.3269, 0.9972, 0.5896], ["N", 0.1626, 0.1636, 0.5912], ["N", 0.3299, 0.5009, 0.5913], ["N", 0.4974, 0.8345, 0.5898], ["N", 0.4976, 0.3334, 0.5899], ["N", 0.6619, 0.669, 0.5911], ["N", 0.8307, 0.9983, 0.5894], ["N", 0.6644, 0.1684, 0.5903], ["N", 0.8306, 0.5008, 0.5899], ["N", 0.9942, 0.832, 0.5909], ["N", 0.0003, 0.3336, 0.5889], ["Ga", 0.167, 0.6671, 0.5488], ["Ga", 0.332, 0.9995, 0.548], ["Ga", 0.1659, 0.1659, 0.5486], ["Ga", 0.3332, 0.5004, 0.5487], ["Ga", 0.4999, 0.8331, 0.5481], ["Ga", 0.5, 0.3335, 0.5483], ["Ga", 0.6661, 0.6671, 0.5487], ["Ga", 0.8331, 0.9991, 0.5479], ["Ga", 0.6663, 0.1675, 0.548], ["Ga", 0.8328, 0.5001, 0.5482], ["Ga", 0.9991, 0.8331, 0.5486], ["Ga", 0.0007, 0.3336, 0.5476], ["N", 0.0, 0.5, 0.5344], ["N", 0.1667, 0.8333, 0.5344], ["N", 0.0, 0.0, 0.5344], ["N", 0.1667, 0.3333, 0.5344], ["N", 0.3333, 0.6667, 0.5344], ["N", 0.3333, 0.1667, 0.5344], ["N", 0.5, 0.5, 0.5344], ["N", 0.6667, 0.8333, 0.5344], ["N", 0.5, 0.0, 0.5344], ["N", 0.6667, 0.3333, 0.5344], ["N", 0.8333, 0.6667, 0.5344], ["N", 0.8333, 0.1667, 0.5344], ["Ga", 0.0, 0.5, 0.4923], ["Ga", 0.1667, 0.8333, 0.4923], ["Ga", 0.0, 0.0, 0.4923], ["Ga", 0.1667, 0.3333, 0.4923], ["Ga", 0.3333, 0.6667, 0.4923], ["Ga", 0.3333, 0.1667, 0.4923], ["Ga", 0.5, 0.5, 0.4923], ["Ga", 0.6667, 0.8333, 0.4923], ["Ga", 0.5, 0.0, 0.4923], ["Ga", 0.6667, 0.3333, 0.4923], ["Ga", 0.8333, 0.6667, 0.4923], ["Ga", 0.8333, 0.1667, 0.4923], ["N", 0.1667, 0.6667, 0.4785], ["N", 0.3333, 1.0, 0.4785], ["N", 0.1667, 0.1667, 0.4785], ["N", 0.3333, 0.5, 0.4785], ["N", 0.5, 0.8333, 0.4785], ["N", 0.5, 0.3333, 0.4785], ["N", 0.6667, 0.6667, 0.4785], ["N", 0.8333, 1.0, 0.4785], ["N", 0.6667, 0.1667, 0.4785], ["N", 0.8333, 0.5, 0.4785], ["N", 0.0, 0.8333, 0.4785], ["N", 1.0, 0.3333, 0.4785], ["Ga", 0.1667, 0.6667, 0.4363], ["Ga", 0.3333, 1.0, 0.4363], ["Ga", 0.1667, 0.1667, 0.4363], ["Ga", 0.3333, 0.5, 0.4363], ["Ga", 0.5, 0.8333, 0.4363], ["Ga", 0.5, 0.3333, 0.4363], ["Ga", 0.6667, 0.6667, 0.4363], ["Ga", 0.8333, 1.0, 0.4363], ["Ga", 0.6667, 0.1667, 0.4363], ["Ga", 0.8333, 0.5, 0.4363], ["Ga", 0.0, 0.8333, 0.4363], ["Ga", 1.0, 0.3333, 0.4363], ["N", 0.0, 0.5, 0.4226], ["N", 0.1667, 0.8333, 0.4226], ["N", 0.0, 0.0, 0.4226], ["N", 0.1667, 0.3333, 0.4226], ["N", 0.3333, 0.6667, 0.4226], ["N", 0.3333, 0.1667, 0.4226], ["N", 0.5, 0.5, 0.4226], ["N", 0.6667, 0.8333, 0.4226], ["N", 0.5, 0.0, 0.4226], ["N", 0.6667, 0.3333, 0.4226], ["N", 0.8333, 0.6667, 0.4226], ["N", 0.8333, 0.1667, 0.4226], ["Ga", 0.0, 0.5, 0.3804], ["Ga", 0.1667, 0.8333, 0.3804], ["Ga", 0.0, 0.0, 0.3804], ["Ga", 0.1667, 0.3333, 0.3804], ["Ga", 0.3333, 0.6667, 0.3804], ["Ga", 0.3333, 0.1667, 0.3804], ["Ga", 0.5, 0.5, 0.3804], ["Ga", 0.6667, 0.8333, 0.3804], ["Ga", 0.5, 0.0, 0.3804], ["Ga", 0.6667, 0.3333, 0.3804], ["Ga", 0.8333, 0.6667, 0.3804], ["Ga", 0.8333, 0.1667, 0.3804], ["N", 0.1667, 0.6667, 0.3666], ["N", 0.3333, 1.0, 0.3666], ["N", 0.1667, 0.1667, 0.3666], ["N", 0.3333, 0.5, 0.3666], ["N", 0.5, 0.8333, 0.3666], ["N", 0.5, 0.3333, 0.3666], ["N", 0.6667, 0.6667, 0.3666], ["N", 0.8333, 1.0, 0.3666], ["N", 0.6667, 0.1667, 0.3666], ["N", 0.8333, 0.5, 0.3666], ["N", 0.0, 0.8333, 0.3666], ["N", 1.0, 0.3333, 0.3666], ["H", 0.3333, 1.0, 0.3447], ["H", 0.1667, 0.1667, 0.3447], ["H", 0.3333, 0.5, 0.3447], ["H", 0.5, 0.8333, 0.3447], ["H", 0.6667, 0.6667, 0.3447], ["H", 0.6667, 0.1667, 0.3447], ["H", 0.8333, 0.5, 0.3447], ["H", 0.0, 0.8333, 0.3447], ["H", 1.0, 0.3333, 0.3447], ["Ga", 0.9999, 0.4994, 0.0007], ["Ga", 0.1666, 0.8362, 0.9989], ["Ga", 0.999, 0.998, 0.9993], ["Ga", 0.1671, 0.3351, 0.9995], ["Ga", 0.331, 0.6672, 0.0005], ["Ga", 0.3314, 0.1689, 0.0008], ["Ga", 0.502, 0.5004, 0.0003], ["Ga", 0.6669, 0.8311, 0.0025], ["Ga", 0.4981, 0.9972, 0.0015], ["Ga", 0.6673, 0.3329, 0.001], ["Ga", 0.8312, 0.6634, 0.0004], ["Ga", 0.8341, 0.1674, 0.001], ["N", 0.1642, 0.669, 0.014], ["N", 0.3324, 0.0022, 0.014], ["N", 0.1617, 0.1661, 0.0138], ["N", 0.3352, 0.5015, 0.0135], ["N", 0.4996, 0.8304, 0.0145], ["N", 0.5004, 0.3326, 0.0141], ["N", 0.6661, 0.6637, 0.0151], ["N", 0.8347, 0.0012, 0.0138], ["N", 0.6648, 0.1648, 0.014], ["N", 0.834, 0.4993, 0.0144], ["N", 0.9985, 0.8315, 0.0134], ["N", 0.0016, 0.3336, 0.0144], ["Ga", 0.1662, 0.6673, 0.0558], ["Ga", 0.3328, 0.0002, 0.0559], ["Ga", 0.1655, 0.1666, 0.0557], ["Ga", 0.3338, 0.5002, 0.0557], ["Ga", 0.4998, 0.8325, 0.0563], ["Ga", 0.5001, 0.3332, 0.056], ["Ga", 0.6666, 0.6657, 0.0564], ["Ga", 0.8344, 0.0006, 0.0559], ["Ga", 0.6664, 0.1665, 0.0561], ["Ga", 0.8338, 0.5002, 0.0561], ["Ga", 0.0001, 0.8331, 0.0555], ["Ga", 0.0008, 0.3336, 0.056], ["N", 0.0, 0.5, 0.0697], ["N", 0.1667, 0.8333, 0.0697], ["N", 0.0, 0.0, 0.0697], ["N", 0.1667, 0.3333, 0.0697], ["N", 0.3333, 0.6667, 0.0697], ["N", 0.3333, 0.1667, 0.0697], ["N", 0.5, 0.5, 0.0697], ["N", 0.6667, 0.8333, 0.0697], ["N", 0.5, 0.0, 0.0697], ["N", 0.6667, 0.3333, 0.0697], ["N", 0.8333, 0.6667, 0.0697], ["N", 0.8333, 0.1667, 0.0697], ["Ga", 0.0, 0.5, 0.1118], ["Ga", 0.1667, 0.8333, 0.1118], ["Ga", 0.0, 0.0, 0.1118], ["Ga", 0.1667, 0.3333, 0.1118], ["Ga", 0.3333, 0.6667, 0.1118], ["Ga", 0.3333, 0.1667, 0.1118], ["Ga", 0.5, 0.5, 0.1118], ["Ga", 0.6667, 0.8333, 0.1118], ["Ga", 0.5, 0.0, 0.1118], ["Ga", 0.6667, 0.3333, 0.1118], ["Ga", 0.8333, 0.6667, 0.1118], ["Ga", 0.8333, 0.1667, 0.1118], ["N", 0.1667, 0.6667, 0.1256], ["N", 0.3333, 1.0, 0.1256], ["N", 0.1667, 0.1667, 0.1256], ["N", 0.3333, 0.5, 0.1256], ["N", 0.5, 0.8333, 0.1256], ["N", 0.5, 0.3333, 0.1256], ["N", 0.6667, 0.6667, 0.1256], ["N", 0.8333, 1.0, 0.1256], ["N", 0.6667, 0.1667, 0.1256], ["N", 0.8333, 0.5, 0.1256], ["N", 0.0, 0.8333, 0.1256], ["N", 1.0, 0.3333, 0.1256], ["Ga", 0.1667, 0.6667, 0.1678], ["Ga", 0.3333, 1.0, 0.1678], ["Ga", 0.1667, 0.1667, 0.1678], ["Ga", 0.3333, 0.5, 0.1678], ["Ga", 0.5, 0.8333, 0.1678], ["Ga", 0.5, 0.3333, 0.1678], ["Ga", 0.6667, 0.6667, 0.1678], ["Ga", 0.8333, 1.0, 0.1678], ["Ga", 0.6667, 0.1667, 0.1678], ["Ga", 0.8333, 0.5, 0.1678], ["Ga", 0.0, 0.8333, 0.1678], ["Ga", 1.0, 0.3333, 0.1678], ["N", 0.0, 0.5, 0.1815], ["N", 0.1667, 0.8333, 0.1815], ["N", 0.0, 0.0, 0.1815], ["N", 0.1667, 0.3333, 0.1815], ["N", 0.3333, 0.6667, 0.1815], ["N", 0.3333, 0.1667, 0.1815], ["N", 0.5, 0.5, 0.1815], ["N", 0.6667, 0.8333, 0.1815], ["N", 0.5, 0.0, 0.1815], ["N", 0.6667, 0.3333, 0.1815], ["N", 0.8333, 0.6667, 0.1815], ["N", 0.8333, 0.1667, 0.1815], ["Ga", 0.0, 0.5, 0.2237], ["Ga", 0.1667, 0.8333, 0.2237], ["Ga", 0.0, 0.0, 0.2237], ["Ga", 0.1667, 0.3333, 0.2237], ["Ga", 0.3333, 0.6667, 0.2237], ["Ga", 0.3333, 0.1667, 0.2237], ["Ga", 0.5, 0.5, 0.2237], ["Ga", 0.6667, 0.8333, 0.2237], ["Ga", 0.5, 0.0, 0.2237], ["Ga", 0.6667, 0.3333, 0.2237], ["Ga", 0.8333, 0.6667, 0.2237], ["Ga", 0.8333, 0.1667, 0.2237], ["N", 0.1667, 0.6667, 0.2375], ["N", 0.3333, 1.0, 0.2375], ["N", 0.1667, 0.1667, 0.2375], ["N", 0.3333, 0.5, 0.2375], ["N", 0.5, 0.8333, 0.2375], ["N", 0.5, 0.3333, 0.2375], ["N", 0.6667, 0.6667, 0.2375], ["N", 0.8333, 1.0, 0.2375], ["N", 0.6667, 0.1667, 0.2375], ["N", 0.8333, 0.5, 0.2375], ["N", 0.0, 0.8333, 0.2375], ["N", 1.0, 0.3333, 0.2375], ["H", 0.3333, 1.0, 0.2594], ["H", 0.1667, 0.1667, 0.2594], ["H", 0.3333, 0.5, 0.2594], ["H", 0.5, 0.8333, 0.2594], ["H", 0.6667, 0.6667, 0.2594], ["H", 0.6667, 0.1667, 0.2594], ["H", 0.8333, 0.5, 0.2594], ["H", 0.0, 0.8333, 0.2594], ["H", 1.0, 0.3333, 0.2594], ["O", 0.7833, 0.9321, 0.9143], ["Ti", 0.518, 0.185, 0.9079], ["O", 0.5003, 0.3692, 0.6925], ["O", 0.5458, 0.8443, 0.752], ["O", 0.4962, 0.4857, 0.6441], ["O", 0.8057, 0.6494, 0.6442], ["O", 0.2457, 0.3293, 0.8191], ["O", 0.6648, 0.1438, 0.9159], ["O", 0.7401, 0.8757, 0.813], ["O", 0.5139, 0.4824, 0.9605], ["O", 0.9748, 0.4118, 0.7374], ["O", 0.6056, 0.3994, 0.7505], ["Ti", 0.7037, 0.7237, 0.8771], ["Ti", 0.1643, 0.5151, 0.9372], ["O", 0.2954, 0.6046, 0.8582], ["O", 0.0211, 0.1513, 0.8485], ["O", 0.8322, 0.3503, 0.855], ["O", 0.4731, 0.9535, 0.9632], ["Dy", 0.4862, 0.2032, 0.774], ["Ti", 0.9713, 0.2534, 0.7258], ["O", 0.2419, 0.7309, 0.8043], ["Ti", 0.1079, 0.5748, 0.7176], ["O", 0.8684, 0.8667, 0.8622], ["Ti", 0.5895, 0.4954, 0.7233], ["O", 0.6945, 0.3555, 0.961], ["O", 0.2222, 0.8559, 0.8618], ["Ti", 0.1657, 0.0143, 0.9332], ["Ti", 0.712, 0.8734, 0.7289], ["Dy", 0.2834, 0.2669, 0.677], ["O", 0.7407, 0.5849, 0.6969], ["Ti", 0.2886, 0.986, 0.6642], ["O", 0.4718, 0.6352, 0.7929], ["Ti", 0.2419, 0.3289, 0.751], ["O", 0.198, 0.1825, 0.9157], ["O", 0.4719, 0.9962, 0.642], ["O", 0.1094, 0.4549, 0.6909], ["O", 0.6788, 0.2825, 0.8015], ["O", 0.1869, 0.8679, 0.959], ["O", 0.6258, 0.6102, 0.8466], ["Ti", 0.6421, 0.4808, 0.6623], ["O", 0.1935, 0.3719, 0.96], ["O", 0.982, 0.399, 0.9113], ["O", 0.8405, 0.1463, 0.8089], ["O", 0.3118, 0.5017, 0.9151], ["Dy", 0.9429, 0.7763, 0.6795], ["O", 0.0113, 0.7909, 0.8237], ["O", 0.183, 0.0587, 0.859], ["O", 0.2033, 0.0347, 0.6893], ["O", 0.301, 0.1874, 0.9625], ["O", 0.3086, 0.2315, 0.7653], ["Ti", 0.8968, 0.4662, 0.8849], ["Ti", 0.8506, 0.0195, 0.8418], ["O", 0.9966, 0.4754, 0.961], ["Ti", 0.1652, 0.1517, 0.8246], ["O", 0.0422, 0.6751, 0.7037], ["O", 0.9558, 0.978, 0.6455], ["Ti", 0.3625, 0.6636, 0.8917], ["Ti", 0.4252, 0.638, 0.7524], ["O", 0.0141, 0.0239, 0.8005], ["O", 0.3704, 0.703, 0.6449], ["O", 0.8292, 0.8978, 0.6966], ["Ti", 0.0092, 0.3391, 0.6603], ["Ti", 0.0484, 0.8346, 0.8666], ["O", 0.0276, 0.7546, 0.7701], ["Ti", 0.8301, 0.3181, 0.9399], ["Ti", 0.8333, 0.314, 0.8162], ["O", 0.7183, 0.6547, 0.9129], ["Ti", 0.6393, 0.6884, 0.8107], ["Ti", 0.3299, 0.0381, 0.8495], ["O", 0.0433, 0.2311, 0.765], ["Ti", 0.0697, 0.6811, 0.8023], ["Ti", 0.929, 0.8237, 0.7868], ["O", 0.7, 0.8219, 0.9642], ["O", 0.6652, 0.3528, 0.6439], ["O", 0.663, 0.8863, 0.6444], ["O", 0.7253, 0.0343, 0.8653], ["O", 0.3317, 0.1529, 0.6431], ["O", 0.0512, 0.8907, 0.9072], ["O", 0.9029, 0.1823, 0.6894], ["O", 0.3311, 0.1057, 0.8144], ["O", 0.1419, 0.8444, 0.6448], ["Ti", 0.6612, 0.4937, 0.9383], ["O", 0.3512, 0.0367, 0.9211], ["O", 0.2927, 0.6708, 0.9617], ["Ti", 0.4843, 0.8617, 0.6628], ["O", 0.1552, 0.3208, 0.6446], ["O", 0.4023, 0.4771, 0.7314], ["O", 0.8338, 0.1908, 0.9618], ["O", 0.1469, 0.2584, 0.7162], ["O", 0.7637, 0.6605, 0.7916], ["O", 0.5658, 0.7623, 0.8833], ["Ti", 0.8308, 0.0099, 0.6643], ["Ti", 0.4435, 0.8958, 0.726], ["O", 0.6219, 0.6854, 0.7354], ["O", 0.9957, 0.9662, 0.9589], ["O", 0.4923, 0.3378, 0.9181], ["O", 0.8582, 0.1675, 0.6404], ["O", 0.249, 0.4937, 0.7669], ["O", 0.2107, 0.6662, 0.913], ["O", 0.4515, 0.0349, 0.7448], ["O", 0.7533, 0.4162, 0.9103], ["O", 0.8554, 0.8997, 0.7584], ["O", 0.4549, 0.8669, 0.908], ["Dy", 0.2445, 0.5282, 0.8137], ["O", 0.001, 0.4861, 0.8078], ["Ti", 0.3354, 0.8523, 0.9394], ["Ti", 0.6529, 0.9708, 0.9003], ["Ti", 0.318, 0.3278, 0.9363], ["O", 0.8084, 0.6498, 0.9605], ["O", 0.3023, 0.6971, 0.7319], ["O", 0.9832, 0.463, 0.6416], ["O", 0.4893, 0.1555, 0.8705], ["Ti", 0.8231, 0.8272, 0.9403], ["O", 0.5927, 0.9066, 0.6995], ["Ti", 0.8919, 0.0745, 0.7768], ["O", 0.9534, 0.6462, 0.8753], ["O", 0.361, 0.8908, 0.6887], ["O", 0.8078, 0.0882, 0.7425]]}, "structure_after_r2scan": {"lattice_angstrom": [[9.567, 5.524, 0.0], [-9.567, 5.524, 0.0], [0.0, 0.0, 46.445]], "sites_fractional": [["Ga", 0.9973, 0.4979, 0.6029], ["Ga", 0.1625, 0.8332, 0.6048], ["Ga", 0.9961, 0.9982, 0.6048], ["Ga", 0.1664, 0.3321, 0.6035], ["Ga", 0.3359, 0.6702, 0.6055], ["Ga", 0.3355, 0.167, 0.6034], ["Ga", 0.4983, 0.4996, 0.6047], ["Ga", 0.6658, 0.8388, 0.6042], ["Ga", 0.4982, 0.0023, 0.6021], ["Ga", 0.6671, 0.3354, 0.6045], ["Ga", 0.8298, 0.6655, 0.6043], ["Ga", 0.8348, 0.168, 0.6018], ["N", 0.1673, 0.6682, 0.5917], ["N", 0.3291, 0.9978, 0.5896], ["N", 0.1651, 0.164, 0.591], ["N", 0.3325, 0.5018, 0.5912], ["N", 0.4997, 0.8354, 0.5896], ["N", 0.4999, 0.3341, 0.5898], ["N", 0.6638, 0.6698, 0.5911], ["N", 0.833, 0.9994, 0.5893], ["N", 0.667, 0.1691, 0.5903], ["N", 0.8329, 0.5015, 0.5898], ["N", 0.9968, 0.8327, 0.5908], ["N", 0.0025, 0.334, 0.5888], ["Ga", 0.1673, 0.6673, 0.5489], ["Ga", 0.3323, 0.9995, 0.548], ["Ga", 0.1661, 0.166, 0.5486], ["Ga", 0.3335, 0.5006, 0.5488], ["Ga", 0.5001, 0.8332, 0.5481], ["Ga", 0.5002, 0.3336, 0.5483], ["Ga", 0.6663, 0.6673, 0.5488], ["Ga", 0.8333, 0.9994, 0.5479], ["Ga", 0.6668, 0.1676, 0.5481], ["Ga", 0.8331, 0.5002, 0.5482], ["Ga", 0.9995, 0.8332, 0.5486], ["Ga", 0.0008, 0.3336, 0.5476], ["N", 0.0, 0.5, 0.5344], ["N", 0.1667, 0.8333, 0.5344], ["N", 0.0, 0.0, 0.5344], ["N", 0.1667, 0.3333, 0.5344], ["N", 0.3333, 0.6667, 0.5344], ["N", 0.3333, 0.1667, 0.5344], ["N", 0.5, 0.5, 0.5344], ["N", 0.6667, 0.8333, 0.5344], ["N", 0.5, 0.0, 0.5344], ["N", 0.6667, 0.3333, 0.5344], ["N", 0.8333, 0.6667, 0.5344], ["N", 0.8333, 0.1667, 0.5344], ["Ga", 0.0, 0.5, 0.4923], ["Ga", 0.1667, 0.8333, 0.4923], ["Ga", 0.0, 0.0, 0.4923], ["Ga", 0.1667, 0.3333, 0.4923], ["Ga", 0.3333, 0.6667, 0.4923], ["Ga", 0.3333, 0.1667, 0.4923], ["Ga", 0.5, 0.5, 0.4923], ["Ga", 0.6667, 0.8333, 0.4923], ["Ga", 0.5, 0.0, 0.4923], ["Ga", 0.6667, 0.3333, 0.4923], ["Ga", 0.8333, 0.6667, 0.4923], ["Ga", 0.8333, 0.1667, 0.4923], ["N", 0.1667, 0.6667, 0.4785], ["N", 0.3333, 1.0, 0.4785], ["N", 0.1667, 0.1667, 0.4785], ["N", 0.3333, 0.5, 0.4785], ["N", 0.5, 0.8333, 0.4785], ["N", 0.5, 0.3333, 0.4785], ["N", 0.6667, 0.6667, 0.4785], ["N", 0.8333, 1.0, 0.4785], ["N", 0.6667, 0.1667, 0.4785], ["N", 0.8333, 0.5, 0.4785], ["N", 0.0, 0.8333, 0.4785], ["N", 1.0, 0.3333, 0.4785], ["Ga", 0.1667, 0.6667, 0.4363], ["Ga", 0.3333, 1.0, 0.4363], ["Ga", 0.1667, 0.1667, 0.4363], ["Ga", 0.3333, 0.5, 0.4363], ["Ga", 0.5, 0.8333, 0.4363], ["Ga", 0.5, 0.3333, 0.4363], ["Ga", 0.6667, 0.6667, 0.4363], ["Ga", 0.8333, 1.0, 0.4363], ["Ga", 0.6667, 0.1667, 0.4363], ["Ga", 0.8333, 0.5, 0.4363], ["Ga", 0.0, 0.8333, 0.4363], ["Ga", 1.0, 0.3333, 0.4363], ["N", 0.0, 0.5, 0.4226], ["N", 0.1667, 0.8333, 0.4226], ["N", 0.0, 0.0, 0.4226], ["N", 0.1667, 0.3333, 0.4226], ["N", 0.3333, 0.6667, 0.4226], ["N", 0.3333, 0.1667, 0.4226], ["N", 0.5, 0.5, 0.4226], ["N", 0.6667, 0.8333, 0.4226], ["N", 0.5, 0.0, 0.4226], ["N", 0.6667, 0.3333, 0.4226], ["N", 0.8333, 0.6667, 0.4226], ["N", 0.8333, 0.1667, 0.4226], ["Ga", 0.0, 0.5, 0.3804], ["Ga", 0.1667, 0.8333, 0.3804], ["Ga", 0.0, 0.0, 0.3804], ["Ga", 0.1667, 0.3333, 0.3804], ["Ga", 0.3333, 0.6667, 0.3804], ["Ga", 0.3333, 0.1667, 0.3804], ["Ga", 0.5, 0.5, 0.3804], ["Ga", 0.6667, 0.8333, 0.3804], ["Ga", 0.5, 0.0, 0.3804], ["Ga", 0.6667, 0.3333, 0.3804], ["Ga", 0.8333, 0.6667, 0.3804], ["Ga", 0.8333, 0.1667, 0.3804], ["N", 0.1667, 0.6667, 0.3666], ["N", 0.3333, 1.0, 0.3666], ["N", 0.1667, 0.1667, 0.3666], ["N", 0.3333, 0.5, 0.3666], ["N", 0.5, 0.8333, 0.3666], ["N", 0.5, 0.3333, 0.3666], ["N", 0.6667, 0.6667, 0.3666], ["N", 0.8333, 1.0, 0.3666], ["N", 0.6667, 0.1667, 0.3666], ["N", 0.8333, 0.5, 0.3666], ["N", 0.0, 0.8333, 0.3666], ["N", 1.0, 0.3333, 0.3666], ["H", 0.3333, 1.0, 0.3447], ["H", 0.1667, 0.1667, 0.3447], ["H", 0.3333, 0.5, 0.3447], ["H", 0.5, 0.8333, 0.3447], ["H", 0.6667, 0.6667, 0.3447], ["H", 0.6667, 0.1667, 0.3447], ["H", 0.8333, 0.5, 0.3447], ["H", 0.0, 0.8333, 0.3447], ["H", 1.0, 0.3333, 0.3447], ["Ga", 0.0018, 0.4998, 0.0007], ["Ga", 0.1683, 0.8362, 0.9987], ["Ga", 0.0002, 0.9976, 0.9988], ["Ga", 0.1684, 0.3351, 0.9992], ["Ga", 0.3323, 0.6671, 0.0004], ["Ga", 0.3326, 0.1685, 0.0007], ["Ga", 0.5032, 0.5002, 0.9998], ["Ga", 0.6677, 0.8312, 0.0021], ["Ga", 0.4993, 0.997, 0.0012], ["Ga", 0.6687, 0.3331, 0.001], ["Ga", 0.8323, 0.6633, 0.0004], ["Ga", 0.8353, 0.1675, 0.0006], ["N", 0.166, 0.6694, 0.0138], ["N", 0.3337, 0.002, 0.0139], ["N", 0.1629, 0.166, 0.0135], ["N", 0.3365, 0.5013, 0.0133], ["N", 0.5007, 0.8304, 0.0145], ["N", 0.5017, 0.3328, 0.0139], ["N", 0.667, 0.6638, 0.0148], ["N", 0.8361, 0.001, 0.0135], ["N", 0.6663, 0.165, 0.0138], ["N", 0.8355, 0.4995, 0.0143], ["N", 0.0001, 0.8317, 0.0132], ["N", 0.0031, 0.3337, 0.0142], ["Ga", 0.1663, 0.6675, 0.0557], ["Ga", 0.333, 0.0001, 0.0558], ["Ga", 0.1654, 0.1666, 0.0556], ["Ga", 0.3339, 0.5002, 0.0555], ["Ga", 0.4998, 0.8325, 0.0562], ["Ga", 0.5002, 0.3334, 0.0559], ["Ga", 0.6665, 0.6656, 0.0563], ["Ga", 0.8346, 0.0006, 0.0557], ["Ga", 0.6666, 0.1665, 0.0559], ["Ga", 0.834, 0.5004, 0.0561], ["Ga", 0.0004, 0.8332, 0.0554], ["Ga", 0.001, 0.3335, 0.0559], ["N", 0.0, 0.5, 0.0697], ["N", 0.1667, 0.8333, 0.0697], ["N", 0.0, 0.0, 0.0697], ["N", 0.1667, 0.3333, 0.0697], ["N", 0.3333, 0.6667, 0.0697], ["N", 0.3333, 0.1667, 0.0697], ["N", 0.5, 0.5, 0.0697], ["N", 0.6667, 0.8333, 0.0697], ["N", 0.5, 0.0, 0.0697], ["N", 0.6667, 0.3333, 0.0697], ["N", 0.8333, 0.6667, 0.0697], ["N", 0.8333, 0.1667, 0.0697], ["Ga", 0.0, 0.5, 0.1118], ["Ga", 0.1667, 0.8333, 0.1118], ["Ga", 0.0, 0.0, 0.1118], ["Ga", 0.1667, 0.3333, 0.1118], ["Ga", 0.3333, 0.6667, 0.1118], ["Ga", 0.3333, 0.1667, 0.1118], ["Ga", 0.5, 0.5, 0.1118], ["Ga", 0.6667, 0.8333, 0.1118], ["Ga", 0.5, 0.0, 0.1118], ["Ga", 0.6667, 0.3333, 0.1118], ["Ga", 0.8333, 0.6667, 0.1118], ["Ga", 0.8333, 0.1667, 0.1118], ["N", 0.1667, 0.6667, 0.1256], ["N", 0.3333, 1.0, 0.1256], ["N", 0.1667, 0.1667, 0.1256], ["N", 0.3333, 0.5, 0.1256], ["N", 0.5, 0.8333, 0.1256], ["N", 0.5, 0.3333, 0.1256], ["N", 0.6667, 0.6667, 0.1256], ["N", 0.8333, 1.0, 0.1256], ["N", 0.6667, 0.1667, 0.1256], ["N", 0.8333, 0.5, 0.1256], ["N", 0.0, 0.8333, 0.1256], ["N", 1.0, 0.3333, 0.1256], ["Ga", 0.1667, 0.6667, 0.1678], ["Ga", 0.3333, 1.0, 0.1678], ["Ga", 0.1667, 0.1667, 0.1678], ["Ga", 0.3333, 0.5, 0.1678], ["Ga", 0.5, 0.8333, 0.1678], ["Ga", 0.5, 0.3333, 0.1678], ["Ga", 0.6667, 0.6667, 0.1678], ["Ga", 0.8333, 1.0, 0.1678], ["Ga", 0.6667, 0.1667, 0.1678], ["Ga", 0.8333, 0.5, 0.1678], ["Ga", 0.0, 0.8333, 0.1678], ["Ga", 1.0, 0.3333, 0.1678], ["N", 0.0, 0.5, 0.1815], ["N", 0.1667, 0.8333, 0.1815], ["N", 0.0, 0.0, 0.1815], ["N", 0.1667, 0.3333, 0.1815], ["N", 0.3333, 0.6667, 0.1815], ["N", 0.3333, 0.1667, 0.1815], ["N", 0.5, 0.5, 0.1815], ["N", 0.6667, 0.8333, 0.1815], ["N", 0.5, 0.0, 0.1815], ["N", 0.6667, 0.3333, 0.1815], ["N", 0.8333, 0.6667, 0.1815], ["N", 0.8333, 0.1667, 0.1815], ["Ga", 0.0, 0.5, 0.2237], ["Ga", 0.1667, 0.8333, 0.2237], ["Ga", 0.0, 0.0, 0.2237], ["Ga", 0.1667, 0.3333, 0.2237], ["Ga", 0.3333, 0.6667, 0.2237], ["Ga", 0.3333, 0.1667, 0.2237], ["Ga", 0.5, 0.5, 0.2237], ["Ga", 0.6667, 0.8333, 0.2237], ["Ga", 0.5, 0.0, 0.2237], ["Ga", 0.6667, 0.3333, 0.2237], ["Ga", 0.8333, 0.6667, 0.2237], ["Ga", 0.8333, 0.1667, 0.2237], ["N", 0.1667, 0.6667, 0.2375], ["N", 0.3333, 1.0, 0.2375], ["N", 0.1667, 0.1667, 0.2375], ["N", 0.3333, 0.5, 0.2375], ["N", 0.5, 0.8333, 0.2375], ["N", 0.5, 0.3333, 0.2375], ["N", 0.6667, 0.6667, 0.2375], ["N", 0.8333, 1.0, 0.2375], ["N", 0.6667, 0.1667, 0.2375], ["N", 0.8333, 0.5, 0.2375], ["N", 0.0, 0.8333, 0.2375], ["N", 1.0, 0.3333, 0.2375], ["H", 0.3333, 1.0, 0.2594], ["H", 0.1667, 0.1667, 0.2594], ["H", 0.3333, 0.5, 0.2594], ["H", 0.5, 0.8333, 0.2594], ["H", 0.6667, 0.6667, 0.2594], ["H", 0.6667, 0.1667, 0.2594], ["H", 0.8333, 0.5, 0.2594], ["H", 0.0, 0.8333, 0.2594], ["H", 1.0, 0.3333, 0.2594], ["O", 0.7853, 0.9187, 0.9122], ["Ti", 0.5205, 0.178, 0.908], ["O", 0.5107, 0.3719, 0.6922], ["O", 0.558, 0.8457, 0.7517], ["O", 0.4994, 0.4832, 0.6441], ["O", 0.8104, 0.6523, 0.6437], ["O", 0.2581, 0.3301, 0.8164], ["O", 0.6677, 0.141, 0.9152], ["O", 0.7654, 0.883, 0.8116], ["O", 0.5142, 0.4791, 0.96], ["O", 0.9913, 0.4152, 0.7353], ["O", 0.6209, 0.3999, 0.7496], ["Ti", 0.7147, 0.7327, 0.8781], ["Ti", 0.1712, 0.5147, 0.9366], ["O", 0.3004, 0.6043, 0.8579], ["O", 0.0354, 0.1536, 0.8471], ["O", 0.842, 0.3497, 0.8555], ["O", 0.4779, 0.9556, 0.9629], ["Dy", 0.5003, 0.2062, 0.7735], ["Ti", 0.9819, 0.2522, 0.7263], ["O", 0.2497, 0.729, 0.8023], ["Ti", 0.1239, 0.5801, 0.7159], ["O", 0.8823, 0.8705, 0.8619], ["Ti", 0.6014, 0.4968, 0.7229], ["O", 0.6994, 0.3567, 0.9611], ["O", 0.2311, 0.855, 0.8599], ["Ti", 0.1691, 0.0108, 0.933], ["Ti", 0.7238, 0.8755, 0.7287], ["Dy", 0.2951, 0.274, 0.6764], ["O", 0.7515, 0.5881, 0.6963], ["Ti", 0.2951, 0.9895, 0.6645], ["O", 0.4847, 0.6399, 0.7931], ["Ti", 0.2523, 0.3295, 0.751], ["O", 0.2038, 0.1802, 0.9154], ["O", 0.4777, 0.9978, 0.6417], ["O", 0.1333, 0.471, 0.6881], ["O", 0.6948, 0.2865, 0.801], ["O", 0.1904, 0.866, 0.9588], ["O", 0.6424, 0.6208, 0.847], ["Ti", 0.6497, 0.4836, 0.6619], ["O", 0.1967, 0.3687, 0.9595], ["O", 0.99, 0.3985, 0.9115], ["O", 0.8529, 0.1475, 0.8089], ["O", 0.3161, 0.5012, 0.9147], ["Dy", 0.9499, 0.7782, 0.6788], ["O", 0.019, 0.7892, 0.8229], ["O", 0.1911, 0.0578, 0.8581], ["O", 0.2107, 0.0408, 0.6892], ["O", 0.3049, 0.1829, 0.9621], ["O", 0.3211, 0.2301, 0.7637], ["Ti", 0.9063, 0.4671, 0.885], ["Ti", 0.8642, 0.0216, 0.8423], ["O", 0.0009, 0.4776, 0.961], ["Ti", 0.1804, 0.1527, 0.8227], ["O", 0.055, 0.6784, 0.7021], ["O", 0.9598, 0.9781, 0.645], ["Ti", 0.3683, 0.6634, 0.8913], ["Ti", 0.4377, 0.6397, 0.7519], ["O", 0.036, 0.0272, 0.798], ["O", 0.378, 0.7063, 0.6445], ["O", 0.8384, 0.8999, 0.6961], ["Ti", 0.0198, 0.3434, 0.6604], ["Ti", 0.0576, 0.8345, 0.8661], ["O", 0.0327, 0.7493, 0.7696], ["Ti", 0.8404, 0.3254, 0.9407], ["Ti", 0.8459, 0.3138, 0.8167], ["O", 0.7199, 0.6497, 0.9126], ["Ti", 0.6525, 0.6937, 0.8109], ["Ti", 0.3384, 0.0395, 0.8493], ["O", 0.0533, 0.2313, 0.7646], ["Ti", 0.0769, 0.6774, 0.8018], ["Ti", 0.9382, 0.8222, 0.7866], ["O", 0.6962, 0.8226, 0.9635], ["O", 0.6721, 0.3559, 0.6436], ["O", 0.669, 0.8895, 0.6439], ["O", 0.735, 0.0338, 0.8653], ["O", 0.3383, 0.1553, 0.6429], ["O", 0.0613, 0.8887, 0.9062], ["O", 0.9182, 0.1868, 0.6893], ["O", 0.3432, 0.1095, 0.8139], ["O", 0.1476, 0.8484, 0.6449], ["Ti", 0.6628, 0.4892, 0.9378], ["O", 0.3512, 0.0297, 0.9202], ["O", 0.2979, 0.6705, 0.9614], ["Ti", 0.4911, 0.8645, 0.6626], ["O", 0.1614, 0.3207, 0.644], ["O", 0.4145, 0.4778, 0.7315], ["O", 0.8379, 0.1913, 0.9614], ["O", 0.1599, 0.2663, 0.7157], ["O", 0.7692, 0.6587, 0.791], ["O", 0.5689, 0.763, 0.8821], ["Ti", 0.8377, 0.0127, 0.664], ["Ti", 0.4568, 0.899, 0.7255], ["O", 0.6321, 0.6868, 0.7342], ["O", 0.9957, 0.9622, 0.9584], ["O", 0.4992, 0.3346, 0.9182], ["O", 0.8639, 0.1694, 0.6405], ["O", 0.2614, 0.4971, 0.7662], ["O", 0.2154, 0.6652, 0.9125], ["O", 0.4664, 0.0392, 0.7444], ["O", 0.7647, 0.4201, 0.9107], ["O", 0.8652, 0.8987, 0.7579], ["O", 0.4602, 0.866, 0.908], ["Dy", 0.2563, 0.5301, 0.8129], ["O", 0.0141, 0.4835, 0.8079], ["Ti", 0.3401, 0.8508, 0.9394], ["Ti", 0.6587, 0.9689, 0.9001], ["Ti", 0.3219, 0.3246, 0.9366], ["O", 0.8092, 0.6505, 0.9606], ["O", 0.3175, 0.6989, 0.7305], ["O", 0.9869, 0.4619, 0.6413], ["O", 0.4975, 0.1556, 0.8704], ["Ti", 0.8215, 0.8215, 0.9413], ["O", 0.6031, 0.9108, 0.699], ["Ti", 0.9019, 0.0719, 0.7769], ["O", 0.9631, 0.6452, 0.8744], ["O", 0.3704, 0.8961, 0.6888], ["O", 0.8185, 0.0874, 0.7428]]}, "definitions": "The barrier for holes is the channel's valence edge less the insulator's, and that for electrons is the insulator's conduction edge less the channel's. By our own rule, the glass's valence edge passes over one filled level for every 20 anions, which in oxides usually puts it 0.2 to 0.7 eV under the highest, and with nitrogen can put it further. Its conduction edge passes over up to as many empty levels that are spread over fewer than ten atoms.", "run_times": ["r²SCAN and HSE06 on the channel's crystal in our DFT code (4 atoms): 11 s on 16 vCPUs (Intel Xeon).", "melt, quench and vibrations of the glass with PET-MAD, 6 runs (106 atoms): 1,213 to 2,264 s each on 4 vCPUs (AMD EPYC, Intel Xeon).", "r²SCAN relaxation of the glass in our DFT code, 6 runs (106 atoms): 212 to 437 s each on 16 vCPUs (AMD EPYC, Intel Xeon).", "levels of the glass in our DFT code, once with HSE06 and twice with dielectric-dependent PBE0, 6 runs (106 atoms): 451 to 888 s each on 16 vCPUs (AMD EPYC, Intel Xeon).", "melt and quench of the insulator on the channel with PET-MAD, 10 runs (286 atoms): 1,099 to 1,858 s each on 16 vCPUs (AMD EPYC).", "r²SCAN relaxation of the stack in our DFT code, 10 runs (376 atoms): 395 to 1,068 s each on 16 vCPUs (AMD EPYC, Intel Xeon)."]}